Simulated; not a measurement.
{"formula": "WMo2", "space_group": "Fmmm", "property": "surface energy and work function", "of": {"face": "(1 1 1)", "termination": "half a plane of W, with Mo at 0.84 Å beneath it as cut"}, "method": {"name": "r²SCAN on a slab", "program": "dft", "known_error": "In our r²SCAN tests, work functions were 0.2 eV too low on average and up to 0.7 (37 faces of 16 crystals), and five elements' mean surface energies within 21% of measurement; compounds' are untested."}, "notes": ["The surface stress is rough: in our test on one face of a metal, it went from 0.8 to 1.9 N/m with the mesh and the thickness.", "The cut leaves half of one plane on each side, and a face that ends in a whole plane can have very different values.", "The slab is bare and stoichiometric. A learned potential (PET-OMat) chose its cut and starting positions, from which r²SCAN relaxed it. A reconstruction may have been missed, and no other thickness was tried.", "The values leave out spin–orbit coupling."], "structure": {"cell": {"a": 3.157, "b": 4.467, "c": 13.391}, "sites": [["W", "4a", 0, 0, 0], ["Mo", "8i", 0, 0, 0.3332]], "relaxed_in": "r²SCAN", "starting_structure": "a calculated one, made by putting other elements into a structure from the Materials Project or the Crystallography Open Database and relaxing it with the learned potential PET-OMat", "slab": {"atoms": 36, "thickness_A": 15.2, "surface_cell": {"a": 2.74, "b": 13.67, "gamma": 86.2}}}, "values": {"surface_energy_J_per_m2": 3.4, "work_function_eV": 4.35, "tensile_surface_stress_averaged_over_directions_N_per_m": 2.8, "outer_atoms_move_out_from_slab_middle_A": {"W": -0.22}}, "ground_state": {"method": "r²SCAN", "program": "dft", "energy_above_hull_meV_per_atom": 6, "magnetic_order": "none"}, "notes_on_the_results": {"notes": ["The cut breaks 32.2 Mo–Mo (2.73 to 3.16 Å), 21.4 W–Mo (2.74 to 3.16 Å) and 10.7 W–W (2.74 to 3.16 Å) bonds per nm², for the two new faces together.", "Another cut of this face gives 3.4 J/m²."]}, "run_times": {"this_property": ["The learned potential PET-OMat, first guess at the structure, which DFT may not use (3 atoms): 7 s on 4 vCPUs (Intel Xeon).", "The learned potential PET-OMat, screening and relaxations of candidate slabs, 3 runs (at most 112 atoms): from 23 s (1 face) to 73 s (13 faces) on 16 vCPUs (AMD EPYC), summing to 2.0 min.", "r²SCAN relaxation in a fixed cell (6 atoms, 196 k-points, cell with vacuum, 3 steps): 19 s on 4 vCPUs (Intel Xeon 6975P-C).", "r²SCAN relaxation in a fixed cell, 3 runs (cell with vacuum): from 19 s (18 atoms, 84 k-points, 6 steps) to 79 s (36 atoms, 42 k-points, 5 steps) on 16 vCPUs, summing to 2.3 min.", "r²SCAN single point, 5 runs: from 42 s (3 atoms, 4,000 k-points) to 2.0 min (6 atoms, 2,080 k-points) on 4 vCPUs (Intel Xeon), summing to 6.1 min.", "r²SCAN single point, 3 runs (cell with vacuum): from 46 s (18 atoms, 160 k-points) to 93 s (36 atoms, 80 k-points) on 16 vCPUs (Intel Xeon), summing to 3.1 min.", "Together these used 2.4 vCPU-hours.", "These runs were for 4 cuts of its faces together."]}}